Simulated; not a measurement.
{"formula": "BaAuSn", "space_group": "Imm2", "property": "Mössbauer parameters", "of": {"nucleus": "197Au"}, "method": {"name": "r²SCAN", "program": "dft", "known_error": "Those of linear gold(I) were 11 to 38% too small, and those of square-planar gold(III) up to 1.9 mm/s off, most of all where the measured one is near zero."}, "notes": ["Spin–orbit coupling is left out, which can move the gradients at and beside Au and Sn. In our tests it moved some heavy elements' by next to nothing, and Bi's in Bi₂Se₃ by over half.", "The line was fitted to shifts from −1.47 to +2.45 mm/s, so one outside that range may be further off."], "structure": {"cell": {"a": 4.988, "b": 8.27, "c": 8.548}, "sites": [["Ba", "2a", 0, 0, 0], ["Ba", "2b", 0, 0.5, 0.0798], ["Au", "4d", 0, 0.2234, 0.3755], ["Sn", "4d", 0, 0.3107, 0.7092]], "relaxed_in": "r²SCAN", "starting_structure": "a calculated one from the Open Quantum Materials Database"}, "values": {"sites": {"Au": {"isomer_shift_mm_per_s": null, "quadrupole_splitting_mm_per_s": 5.06, "Vzz_1e21_V_per_m2": 47.6, "asymmetry": 0.12, "Vzz_axis": "at 89° to its shortest bond (to Sn)"}}}, "ground_state": {"method": "r²SCAN", "program": "dft", "energy_above_hull_meV_per_atom": 0, "magnetic_order": "none"}, "notes_on_the_results": {"notes": ["The parameters are for atoms at rest. Velocities are for the γ ray of 77.3 keV. The splitting has the sign of eQVzz, for the ground level's tabulated quadrupole moment Q of +547 mb (Stone, IAEA, INDC(NDS)-0833, 2021).", "At Au the isomer shift comes out as +3.93 mm/s.", "By Löwdin's projections in the DFT code, Au's d orbitals hold 9.68 electrons, and dxy + dx²−y² − (dxz + dyz)/2 − dz² is −0.03, with z along the axis of Vzz. These counts move charge from anions to cations, so they compare only between sites with like neighbours, and to about 0.03 electron. A positive imbalance makes Vzz more positive, but uneven p orbitals, which aren't counted, often outweigh it.", "The isomer shift is against a source in Pt, from the density at the nucleus by a straight line that is fitted to the measured shifts of 12 sites. It misses those by nearly a fifth of their range, so the shift isn't given as a value."]}, "run_times": {"this_property": ["r²SCAN single point with electric field gradients (6 atoms, 2,560 k-points): 2.1 min on 4 vCPUs (Intel Xeon).", "r²SCAN single point with electric field gradients on a coarser k-mesh as a check (6 atoms, 1,215 k-points): 37 s on 4 vCPUs (Intel Xeon).", "r²SCAN single point (6 atoms, 500 k-points): 32 s on 4 vCPUs (AMD EPYC).", "Together these used 13 vCPU-minutes."]}}